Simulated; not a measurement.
{"formula": "Y4Si3", "space_group": "I-43d", "property": "electric field gradients and quadrupole couplings", "method": {"name": "r²SCAN", "program": "dft", "known_error": "In our tests on 74 crystals, 83 quadrupole couplings of various elements lay typically 10% from the measured ones, and within 25% four times in five, though small ones can be far off."}, "notes": ["The gradients are for atoms at rest. Vzz is the tensor's principal value of largest size."], "caution": "Some of these results are doubtful; see the notes after them.", "structure": {"cell": {"a": 8.795}, "sites": [["Y", "16c", 0.0658, 0.0658, 0.0658], ["Si", "12a", 0.375, 0, 0.25]], "relaxed_in": "r²SCAN", "starting_structure": "a calculated one, made by putting other elements into a structure from the Materials Project or the Crystallography Open Database and relaxing it with the learned potential PET-OMat"}, "values": {"sites": {"Y": {"Vzz_1e21_V_per_m2": -1.45, "asymmetry": 0.0}, "Si": {"Vzz_1e21_V_per_m2": 2.42, "asymmetry": 0.0, "Vzz_axis": "along ⟨100⟩"}}}, "ground_state": {"method": "r²SCAN", "program": "dft", "energy_above_hull_meV_per_atom": 6, "magnetic_order": "none"}, "notes_on_the_results": {"notes": ["Among the atoms of Si, Vzz lies along 3 different directions.", "By Löwdin's projections, Si's p orbital along the axis of Vzz holds 1.08 electrons, and the two across it 1.14 each on average. These counts move charge from anions to cations, so they compare only between sites with like neighbours, and to about 0.03 electron. In our tests an imbalance of under 0.2 electron followed the gradient poorly.", "At Y, a coarser mesh of k-points may change the gradient by up to a quarter, or by 0.04 × 10²¹ V/m² where it is small."]}, "run_times": {"this_property": ["r²SCAN single point with electric field gradients, 2 runs (14 atoms): 11 s (7×7×7 k-mesh) and 20 s (500 k-points) on 4 vCPUs (AMD EPYC).", "r²SCAN single point (14 atoms, 7×7×7 k-mesh): 19 s on 4 vCPUs (AMD EPYC).", "Together these used 3.3 vCPU-minutes."]}}